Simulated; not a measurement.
{"material": "amorphous Dy₀.₈Al₀.₂O₁.₅ on GaN", "family": "amorphous insulators on GaN and silicon carbide", "design": {"channel": "GaN", "host": "Dy", "guest": "Al", "share": 0.2, "nitrogen": 0}, "what": "one periodic stack of amorphous Dy₀.₈Al₀.₂O₁.₅ and GaN(0001), with two interfaces", "formula": "Al9Dy35Ga120H18N120O75", "method": "Quenched from the melt with the learned potential PET-MAD, and partly relaxed in r²SCAN (our DFT code) with the channel's inner planes held. The barriers use this stack's line-up, HSE06 edges for the channel, and dielectric-dependent PBE0 edges for the vibrating glass. The channel is two mirrored halves, whose backs are capped with hydrogen and face each other across a gap.", "check_against_measurements": {"summary": "Barriers for holes were compared with 18 photoemission values from three groups, mostly of simple oxides on GaN. A change of insulator within one group's values was 0.63 eV off, against 1.03 eV for predicting no change, but among the metal oxides alone it was hardly better than predicting no change. Barriers for electrons failed the same check (1.6 eV off, no better than no change), and oxynitrides, the interface's own dipole and the other properties are unchecked.", "properties": {"barrier for holes": {"bar": "missed, with an error in a change of 0.63 eV, where 0.5 was allowed and predicting no change gives 1.03", "least_change_taken_as_resolved": "0.65 eV"}}, "failed": {"barrier for electrons": "an error in a change of 1.63 eV, against a bar of 0.50 and 1.60 for predicting no change"}}, "known_limit": "Against 12 measured cases on GaN and SiC, ten of this method's conduction edges were within about 0.8 eV, as often high as low. MgO's was about 3 eV too low, and that of an oxide of Al and Ti 1.5 eV too high. So a change in the barrier for electrons between insulators was no better than predicting none. Where our DFT code holds a lanthanide's 4f shell in the core, it uses pslibrary's PAW files with an added f projector. That projector was set by agreement with VASP, so a repeat in VASP isn't wholly independent.", "caveats": ["The learned potential treated Dy as Y. DFT has Dy with its 4f shell in the core, so the edges leave out any 4f levels.", "By our own rule, a cell is partly crystallised if its cations' strongest Bragg peak is over half a perfect crystal's. Glassy ones have 0.15 to 0.4 of it, and some lie between.", "The hybrid's gaps of these glasses can miss those of real films by about 2 eV either way. Silica's is 9.9 eV against a measured 8.9 (Afanas'ev and Stesmans, 2000), and MgO's barriers on GaN are 2.3 eV for holes and 0.1 for electrons, against a measured 1.2 and 2.8 (Supardan and colleagues, 2019)."], "quench_ps": 13.8, "partly_crystallised": false, "strongest_bragg_peak_of_the_cations": 0.261, "barriers_ev": {"electrons": 1.199, "holes": 1.38}, "r2scan_gap_at_one_k_point_ev": 2.368, "largest_force_left_ev_angstrom": 0.037, "structure_from_learned_potential": {"lattice_angstrom": [[9.567, 5.524, 0.0], [-9.567, 5.524, 0.0], [0.0, 0.0, 45.967]], "sites_fractional": [["Ga", 0.9845, 0.4809, 0.6083], ["Ga", 0.168, 0.8403, 0.609], ["Ga", 0.9957, 0.9985, 0.6107], ["Ga", 0.1715, 0.3369, 0.6121], ["Ga", 0.3313, 0.676, 0.6102], ["Ga", 0.3314, 0.1601, 0.6121], ["Ga", 0.4951, 0.4951, 0.6116], ["Ga", 0.6588, 0.8185, 0.611], ["Ga", 0.5171, 0.007, 0.6087], ["Ga", 0.6627, 0.3452, 0.6091], ["Ga", 0.8486, 0.6707, 0.6108], ["Ga", 0.8402, 0.1654, 0.6115], ["N", 0.1565, 0.6621, 0.5977], ["N", 0.3421, 0.9998, 0.5965], ["N", 0.1667, 0.166, 0.598], ["N", 0.3356, 0.508, 0.5974], ["N", 0.5017, 0.8331, 0.5958], ["N", 0.4897, 0.3292, 0.596], ["N", 0.6702, 0.658, 0.5977], ["N", 0.8245, 0.9927, 0.597], ["N", 0.6781, 0.18, 0.597], ["N", 0.8324, 0.5018, 0.5945], ["N", 0.0034, 0.8387, 0.5951], ["N", 0.0036, 0.3266, 0.5955], ["Ga", 0.165, 0.6659, 0.5543], ["Ga", 0.3347, 0.0006, 0.5539], ["Ga", 0.1669, 0.1669, 0.5549], ["Ga", 0.3336, 0.5009, 0.5545], ["Ga", 0.5004, 0.8331, 0.5536], ["Ga", 0.4981, 0.3328, 0.5539], ["Ga", 0.6671, 0.6648, 0.5546], ["Ga", 0.8319, 0.9989, 0.5544], ["Ga", 0.6693, 0.1693, 0.5541], ["Ga", 0.8331, 0.5007, 0.553], ["Ga", 0.9999, 0.8339, 0.5533], ["Ga", 0.0005, 0.3316, 0.5536], ["N", 0.0, 0.5, 0.54], ["N", 0.1667, 0.8333, 0.54], ["N", 0.0, 0.0, 0.54], ["N", 0.1667, 0.3333, 0.54], ["N", 0.3333, 0.6667, 0.54], ["N", 0.3333, 0.1667, 0.54], ["N", 0.5, 0.5, 0.54], ["N", 0.6667, 0.8333, 0.54], ["N", 0.5, 0.0, 0.54], ["N", 0.6667, 0.3333, 0.54], ["N", 0.8333, 0.6667, 0.54], ["N", 0.8333, 0.1667, 0.54], ["Ga", 0.0, 0.5, 0.4974], ["Ga", 0.1667, 0.8333, 0.4974], ["Ga", 0.0, 0.0, 0.4974], ["Ga", 0.1667, 0.3333, 0.4974], ["Ga", 0.3333, 0.6667, 0.4974], ["Ga", 0.3333, 0.1667, 0.4974], ["Ga", 0.5, 0.5, 0.4974], ["Ga", 0.6667, 0.8333, 0.4974], ["Ga", 0.5, 0.0, 0.4974], ["Ga", 0.6667, 0.3333, 0.4974], ["Ga", 0.8333, 0.6667, 0.4974], ["Ga", 0.8333, 0.1667, 0.4974], ["N", 0.1667, 0.6667, 0.4835], ["N", 0.3333, 1.0, 0.4835], ["N", 0.1667, 0.1667, 0.4835], ["N", 0.3333, 0.5, 0.4835], ["N", 0.5, 0.8333, 0.4835], ["N", 0.5, 0.3333, 0.4835], ["N", 0.6667, 0.6667, 0.4835], ["N", 0.8333, 1.0, 0.4835], ["N", 0.6667, 0.1667, 0.4835], ["N", 0.8333, 0.5, 0.4835], ["N", 0.0, 0.8333, 0.4835], ["N", 1.0, 0.3333, 0.4835], ["Ga", 0.1667, 0.6667, 0.4409], ["Ga", 0.3333, 1.0, 0.4409], ["Ga", 0.1667, 0.1667, 0.4409], ["Ga", 0.3333, 0.5, 0.4409], ["Ga", 0.5, 0.8333, 0.4409], ["Ga", 0.5, 0.3333, 0.4409], ["Ga", 0.6667, 0.6667, 0.4409], ["Ga", 0.8333, 1.0, 0.4409], ["Ga", 0.6667, 0.1667, 0.4409], ["Ga", 0.8333, 0.5, 0.4409], ["Ga", 0.0, 0.8333, 0.4409], ["Ga", 1.0, 0.3333, 0.4409], ["N", 0.0, 0.5, 0.427], ["N", 0.1667, 0.8333, 0.427], ["N", 0.0, 0.0, 0.427], ["N", 0.1667, 0.3333, 0.427], ["N", 0.3333, 0.6667, 0.427], ["N", 0.3333, 0.1667, 0.427], ["N", 0.5, 0.5, 0.427], ["N", 0.6667, 0.8333, 0.427], ["N", 0.5, 0.0, 0.427], ["N", 0.6667, 0.3333, 0.427], ["N", 0.8333, 0.6667, 0.427], ["N", 0.8333, 0.1667, 0.427], ["Ga", 0.0, 0.5, 0.3844], ["Ga", 0.1667, 0.8333, 0.3844], ["Ga", 0.0, 0.0, 0.3844], ["Ga", 0.1667, 0.3333, 0.3844], ["Ga", 0.3333, 0.6667, 0.3844], ["Ga", 0.3333, 0.1667, 0.3844], ["Ga", 0.5, 0.5, 0.3844], ["Ga", 0.6667, 0.8333, 0.3844], ["Ga", 0.5, 0.0, 0.3844], ["Ga", 0.6667, 0.3333, 0.3844], ["Ga", 0.8333, 0.6667, 0.3844], ["Ga", 0.8333, 0.1667, 0.3844], ["N", 0.1667, 0.6667, 0.3705], ["N", 0.3333, 1.0, 0.3705], ["N", 0.1667, 0.1667, 0.3705], ["N", 0.3333, 0.5, 0.3705], ["N", 0.5, 0.8333, 0.3705], ["N", 0.5, 0.3333, 0.3705], ["N", 0.6667, 0.6667, 0.3705], ["N", 0.8333, 1.0, 0.3705], ["N", 0.6667, 0.1667, 0.3705], ["N", 0.8333, 0.5, 0.3705], ["N", 0.0, 0.8333, 0.3705], ["N", 1.0, 0.3333, 0.3705], ["H", 0.3333, 1.0, 0.3483], ["H", 0.1667, 0.1667, 0.3483], ["H", 0.3333, 0.5, 0.3483], ["H", 0.5, 0.8333, 0.3483], ["H", 0.6667, 0.6667, 0.3483], ["H", 0.6667, 0.1667, 0.3483], ["H", 0.8333, 0.5, 0.3483], ["H", 0.0, 0.8333, 0.3483], ["H", 1.0, 0.3333, 0.3483], ["Ga", 0.0037, 0.4991, 0.9987], ["Ga", 0.1731, 0.8328, 0.9989], ["Ga", 0.0018, 0.9975, 0.0026], ["Ga", 0.1705, 0.3351, 0.0018], ["Ga", 0.3368, 0.6639, 0.9988], ["Ga", 0.3319, 0.1656, 0.0038], ["Ga", 0.5057, 0.4974, 0.0024], ["Ga", 0.6724, 0.8393, 0.0003], ["Ga", 0.499, 0.0027, 0.9994], ["Ga", 0.6622, 0.3274, 0.9985], ["Ga", 0.8302, 0.6637, 0.9991], ["Ga", 0.8378, 0.1677, 0.9963], ["N", 0.1702, 0.6644, 0.0135], ["N", 0.333, 0.9987, 0.0149], ["N", 0.1669, 0.1672, 0.0159], ["N", 0.3386, 0.5009, 0.0144], ["N", 0.5011, 0.8357, 0.0126], ["N", 0.5024, 0.3287, 0.0154], ["N", 0.6706, 0.6717, 0.0147], ["N", 0.8367, 0.0046, 0.014], ["N", 0.6705, 0.1665, 0.0121], ["N", 0.8313, 0.4944, 0.012], ["N", 0.0015, 0.8279, 0.0132], ["N", 0.0005, 0.3321, 0.0132], ["Ga", 0.1673, 0.6663, 0.0559], ["Ga", 0.3331, 0.9989, 0.0569], ["Ga", 0.1666, 0.1671, 0.0576], ["Ga", 0.3341, 0.5008, 0.0567], ["Ga", 0.4999, 0.8334, 0.0558], ["Ga", 0.5013, 0.333, 0.0574], ["Ga", 0.6682, 0.6683, 0.0567], ["Ga", 0.8335, 0.0014, 0.0564], ["Ga", 0.6677, 0.1668, 0.0556], ["Ga", 0.8331, 0.499, 0.0555], ["Ga", 0.0004, 0.8319, 0.0561], ["Ga", 0.9992, 0.3326, 0.0559], ["N", 0.0, 0.5, 0.0704], ["N", 0.1667, 0.8333, 0.0704], ["N", 0.0, 0.0, 0.0704], ["N", 0.1667, 0.3333, 0.0704], ["N", 0.3333, 0.6667, 0.0704], ["N", 0.3333, 0.1667, 0.0704], ["N", 0.5, 0.5, 0.0704], ["N", 0.6667, 0.8333, 0.0704], ["N", 0.5, 0.0, 0.0704], ["N", 0.6667, 0.3333, 0.0704], ["N", 0.8333, 0.6667, 0.0704], ["N", 0.8333, 0.1667, 0.0704], ["Ga", 0.0, 0.5, 0.113], ["Ga", 0.1667, 0.8333, 0.113], ["Ga", 0.0, 0.0, 0.113], ["Ga", 0.1667, 0.3333, 0.113], ["Ga", 0.3333, 0.6667, 0.113], ["Ga", 0.3333, 0.1667, 0.113], ["Ga", 0.5, 0.5, 0.113], ["Ga", 0.6667, 0.8333, 0.113], ["Ga", 0.5, 0.0, 0.113], ["Ga", 0.6667, 0.3333, 0.113], ["Ga", 0.8333, 0.6667, 0.113], ["Ga", 0.8333, 0.1667, 0.113], ["N", 0.1667, 0.6667, 0.1269], ["N", 0.3333, 1.0, 0.1269], ["N", 0.1667, 0.1667, 0.1269], ["N", 0.3333, 0.5, 0.1269], ["N", 0.5, 0.8333, 0.1269], ["N", 0.5, 0.3333, 0.1269], ["N", 0.6667, 0.6667, 0.1269], ["N", 0.8333, 1.0, 0.1269], ["N", 0.6667, 0.1667, 0.1269], ["N", 0.8333, 0.5, 0.1269], ["N", 0.0, 0.8333, 0.1269], ["N", 1.0, 0.3333, 0.1269], ["Ga", 0.1667, 0.6667, 0.1695], ["Ga", 0.3333, 1.0, 0.1695], ["Ga", 0.1667, 0.1667, 0.1695], ["Ga", 0.3333, 0.5, 0.1695], ["Ga", 0.5, 0.8333, 0.1695], ["Ga", 0.5, 0.3333, 0.1695], ["Ga", 0.6667, 0.6667, 0.1695], ["Ga", 0.8333, 1.0, 0.1695], ["Ga", 0.6667, 0.1667, 0.1695], ["Ga", 0.8333, 0.5, 0.1695], ["Ga", 0.0, 0.8333, 0.1695], ["Ga", 1.0, 0.3333, 0.1695], ["N", 0.0, 0.5, 0.1834], ["N", 0.1667, 0.8333, 0.1834], ["N", 0.0, 0.0, 0.1834], ["N", 0.1667, 0.3333, 0.1834], ["N", 0.3333, 0.6667, 0.1834], ["N", 0.3333, 0.1667, 0.1834], ["N", 0.5, 0.5, 0.1834], ["N", 0.6667, 0.8333, 0.1834], ["N", 0.5, 0.0, 0.1834], ["N", 0.6667, 0.3333, 0.1834], ["N", 0.8333, 0.6667, 0.1834], ["N", 0.8333, 0.1667, 0.1834], ["Ga", 0.0, 0.5, 0.226], ["Ga", 0.1667, 0.8333, 0.226], ["Ga", 0.0, 0.0, 0.226], ["Ga", 0.1667, 0.3333, 0.226], ["Ga", 0.3333, 0.6667, 0.226], ["Ga", 0.3333, 0.1667, 0.226], ["Ga", 0.5, 0.5, 0.226], ["Ga", 0.6667, 0.8333, 0.226], ["Ga", 0.5, 0.0, 0.226], ["Ga", 0.6667, 0.3333, 0.226], ["Ga", 0.8333, 0.6667, 0.226], ["Ga", 0.8333, 0.1667, 0.226], ["N", 0.1667, 0.6667, 0.2399], ["N", 0.3333, 1.0, 0.2399], ["N", 0.1667, 0.1667, 0.2399], ["N", 0.3333, 0.5, 0.2399], ["N", 0.5, 0.8333, 0.2399], ["N", 0.5, 0.3333, 0.2399], ["N", 0.6667, 0.6667, 0.2399], ["N", 0.8333, 1.0, 0.2399], ["N", 0.6667, 0.1667, 0.2399], ["N", 0.8333, 0.5, 0.2399], ["N", 0.0, 0.8333, 0.2399], ["N", 1.0, 0.3333, 0.2399], ["H", 0.3333, 1.0, 0.2621], ["H", 0.1667, 0.1667, 0.2621], ["H", 0.3333, 0.5, 0.2621], ["H", 0.5, 0.8333, 0.2621], ["H", 0.6667, 0.6667, 0.2621], ["H", 0.6667, 0.1667, 0.2621], ["H", 0.8333, 0.5, 0.2621], ["H", 0.0, 0.8333, 0.2621], ["H", 1.0, 0.3333, 0.2621], ["O", 0.2151, 0.4722, 0.7975], ["Dy", 0.0171, 0.8832, 0.6839], ["Dy", 0.2691, 0.4984, 0.7477], ["Dy", 0.2905, 0.6489, 0.866], ["Dy", 0.6929, 0.5984, 0.6714], ["O", 0.5671, 0.027, 0.6483], ["O", 0.5546, 0.0047, 0.9021], ["O", 0.7753, 0.8337, 0.8968], ["Dy", 0.4829, 0.0969, 0.8692], ["O", 0.7981, 0.4544, 0.8214], ["O", 0.1925, 0.3653, 0.6514], ["Dy", 0.7867, 0.864, 0.7437], ["O", 0.2944, 0.0696, 0.8454], ["O", 0.5937, 0.5171, 0.9126], ["Dy", 0.1264, 0.1404, 0.7457], ["Al", 0.1713, 0.172, 0.9496], ["Dy", 0.6629, 0.5574, 0.8153], ["O", 0.4035, 0.9099, 0.7224], ["O", 0.7235, 0.9849, 0.8297], ["Dy", 0.8674, 0.0065, 0.9315], ["O", 0.334, 0.9451, 0.7909], ["O", 0.691, 0.8562, 0.9601], ["O", 0.023, 0.5042, 0.9586], ["O", 0.7032, 0.2815, 0.8705], ["O", 0.1003, 0.6304, 0.8438], ["Dy", 0.3586, 0.5695, 0.6753], ["O", 0.1526, 0.5198, 0.6962], ["O", 0.3585, 0.656, 0.9581], ["O", 0.5709, 0.8442, 0.7665], ["O", 0.8588, 0.6072, 0.7459], ["O", 0.1961, 0.8259, 0.9594], ["Dy", 0.0323, 0.5077, 0.8003], ["O", 0.8506, 0.3104, 0.7073], ["Dy", 0.824, 0.1869, 0.7476], ["O", 0.0219, 0.8188, 0.8966], ["O", 0.7996, 0.7874, 0.6994], ["O", 0.5195, 0.161, 0.6954], ["O", 0.1895, 0.6666, 0.9075], ["Dy", 0.5564, 0.6628, 0.9386], ["O", 0.9857, 0.8887, 0.8455], ["Dy", 0.0155, 0.6858, 0.9342], ["O", 0.9158, 0.3063, 0.836], ["Dy", 0.3775, 0.9604, 0.6699], ["Al", 0.9575, 0.2368, 0.8683], ["Al", 0.4673, 0.0909, 0.7299], ["O", 0.0941, 0.7439, 0.7053], ["O", 0.5983, 0.1679, 0.7555], ["O", 0.1031, 0.1526, 0.9146], ["O", 0.0614, 0.3142, 0.7408], ["Dy", 0.15, 0.0517, 0.8804], ["O", 0.6854, 0.9683, 0.717], ["O", 0.8226, 0.641, 0.9589], ["Dy", 0.6359, 0.8904, 0.8733], ["Dy", 0.3776, 0.8368, 0.9313], ["O", 0.3187, 0.714, 0.6504], ["O", 0.3999, 0.8695, 0.8477], ["O", 0.8282, 0.1039, 0.8909], ["Dy", 0.0504, 0.2862, 0.6877], ["O", 0.3349, 0.1304, 0.6517], ["O", 0.4625, 0.7103, 0.9008], ["O", 0.9884, 0.3718, 0.8944], ["O", 0.2757, 0.4472, 0.8694], ["Dy", 0.4151, 0.1867, 0.7982], ["Dy", 0.0918, 0.6381, 0.6637], ["Al", 0.4479, 0.1536, 0.9435], ["Dy", 0.8929, 0.5076, 0.8694], ["O", 0.1844, 0.3295, 0.9616], ["O", 0.6522, 0.3803, 0.6482], ["O", 0.857, 0.1629, 0.6527], ["O", 0.3721, 0.1149, 0.9081], ["O", 0.5464, 0.495, 0.9646], ["O", 0.1698, 0.8562, 0.6496], ["Dy", 0.5024, 0.5195, 0.8728], ["Dy", 0.9981, 0.5219, 0.7278], ["O", 0.9423, 0.4378, 0.6475], ["O", 0.7669, 0.6155, 0.8606], ["O", 0.2109, 0.1796, 0.7917], ["O", 0.8751, 0.3864, 0.7666], ["O", 0.8226, 0.4814, 0.9158], ["Dy", 0.7724, 0.9546, 0.6734], ["Dy", 0.1814, 0.8515, 0.8285], ["O", 0.4615, 0.3772, 0.8349], ["O", 0.02, 0.8945, 0.7503], ["O", 0.5821, 0.1477, 0.8203], ["O", 0.5475, 0.688, 0.8435], ["Al", 0.9255, 0.7389, 0.7714], ["O", 0.0544, 0.1666, 0.8506], ["Dy", 0.5277, 0.9287, 0.8055], ["O", 0.052, 0.7299, 0.7917], ["Al", 0.5151, 0.8415, 0.7306], ["O", 0.9862, 0.0663, 0.706], ["O", 0.6286, 0.7669, 0.6505], ["O", 0.4763, 0.4802, 0.6529], ["Al", 0.6854, 0.4847, 0.9399], ["O", 0.6089, 0.4479, 0.7064], ["Dy", 0.2041, 0.8465, 0.7506], ["Dy", 0.6784, 0.4007, 0.7466], ["O", 0.2787, 0.3447, 0.7106], ["O", 0.48, 0.0262, 0.9598], ["O", 0.9593, 0.9726, 0.6494], ["Dy", 0.9119, 0.9982, 0.8152], ["O", 0.7975, 0.761, 0.789], ["O", 0.3215, 0.1723, 0.9629], ["O", 0.8951, 0.6793, 0.651], ["O", 0.5513, 0.4041, 0.7798], ["Al", 0.8735, 0.7817, 0.8751], ["Dy", 0.1491, 0.4642, 0.9303], ["Dy", 0.2418, 0.336, 0.826], ["O", 0.8398, 0.1698, 0.9554], ["Al", 0.7437, 0.2808, 0.8322], ["O", 0.4439, 0.6698, 0.7181], ["Dy", 0.7257, 0.2547, 0.6679], ["Dy", 0.7693, 0.2471, 0.918], ["O", 0.6237, 0.3034, 0.9531], ["Dy", 0.418, 0.2962, 0.6839], ["O", 0.9006, 0.0562, 0.7695], ["O", 0.3092, 0.0888, 0.7372], ["O", 0.1731, 0.6271, 0.7567], ["O", 0.0243, 0.0195, 0.9632]]}, "structure_after_r2scan": {"lattice_angstrom": [[9.567, 5.524, 0.0], [-9.567, 5.524, 0.0], [0.0, 0.0, 45.967]], "sites_fractional": [["Ga", 0.983, 0.4804, 0.6089], ["Ga", 0.1663, 0.8399, 0.6093], ["Ga", 0.9939, 0.998, 0.6108], ["Ga", 0.1696, 0.3371, 0.6121], ["Ga", 0.3295, 0.6749, 0.6105], ["Ga", 0.3303, 0.1599, 0.6123], ["Ga", 0.4934, 0.4944, 0.6118], ["Ga", 0.6576, 0.8179, 0.6109], ["Ga", 0.5148, 0.006, 0.609], ["Ga", 0.6615, 0.3453, 0.6092], ["Ga", 0.8471, 0.6702, 0.611], ["Ga", 0.8385, 0.1652, 0.6114], ["N", 0.1549, 0.6617, 0.5979], ["N", 0.3404, 0.9994, 0.5966], ["N", 0.1654, 0.1659, 0.5983], ["N", 0.3345, 0.5077, 0.5974], ["N", 0.5001, 0.8326, 0.596], ["N", 0.4885, 0.329, 0.5961], ["N", 0.6688, 0.657, 0.5978], ["N", 0.8232, 0.9925, 0.5969], ["N", 0.676, 0.1793, 0.5972], ["N", 0.8317, 0.5017, 0.5947], ["N", 0.0021, 0.8383, 0.5953], ["N", 0.0019, 0.3267, 0.5956], ["Ga", 0.1647, 0.6658, 0.5545], ["Ga", 0.3346, 0.0006, 0.5541], ["Ga", 0.1667, 0.1668, 0.5551], ["Ga", 0.3336, 0.501, 0.5546], ["Ga", 0.5002, 0.833, 0.5537], ["Ga", 0.4978, 0.3327, 0.554], ["Ga", 0.6672, 0.6647, 0.5547], ["Ga", 0.8317, 0.999, 0.5544], ["Ga", 0.669, 0.1693, 0.5543], ["Ga", 0.8331, 0.5008, 0.5532], ["Ga", 0.9997, 0.8339, 0.5535], ["Ga", 0.0005, 0.3319, 0.5537], ["N", 0.0, 0.5, 0.54], ["N", 0.1667, 0.8333, 0.54], ["N", 0.0, 0.0, 0.54], ["N", 0.1667, 0.3333, 0.54], ["N", 0.3333, 0.6667, 0.54], ["N", 0.3333, 0.1667, 0.54], ["N", 0.5, 0.5, 0.54], ["N", 0.6667, 0.8333, 0.54], ["N", 0.5, 0.0, 0.54], ["N", 0.6667, 0.3333, 0.54], ["N", 0.8333, 0.6667, 0.54], ["N", 0.8333, 0.1667, 0.54], ["Ga", 0.0, 0.5, 0.4974], ["Ga", 0.1667, 0.8333, 0.4974], ["Ga", 0.0, 0.0, 0.4974], ["Ga", 0.1667, 0.3333, 0.4974], ["Ga", 0.3333, 0.6667, 0.4974], ["Ga", 0.3333, 0.1667, 0.4974], ["Ga", 0.5, 0.5, 0.4974], ["Ga", 0.6667, 0.8333, 0.4974], ["Ga", 0.5, 0.0, 0.4974], ["Ga", 0.6667, 0.3333, 0.4974], ["Ga", 0.8333, 0.6667, 0.4974], ["Ga", 0.8333, 0.1667, 0.4974], ["N", 0.1667, 0.6667, 0.4835], ["N", 0.3333, 1.0, 0.4835], ["N", 0.1667, 0.1667, 0.4835], ["N", 0.3333, 0.5, 0.4835], ["N", 0.5, 0.8333, 0.4835], ["N", 0.5, 0.3333, 0.4835], ["N", 0.6667, 0.6667, 0.4835], ["N", 0.8333, 1.0, 0.4835], ["N", 0.6667, 0.1667, 0.4835], ["N", 0.8333, 0.5, 0.4835], ["N", 0.0, 0.8333, 0.4835], ["N", 1.0, 0.3333, 0.4835], ["Ga", 0.1667, 0.6667, 0.4409], ["Ga", 0.3333, 1.0, 0.4409], ["Ga", 0.1667, 0.1667, 0.4409], ["Ga", 0.3333, 0.5, 0.4409], ["Ga", 0.5, 0.8333, 0.4409], ["Ga", 0.5, 0.3333, 0.4409], ["Ga", 0.6667, 0.6667, 0.4409], ["Ga", 0.8333, 1.0, 0.4409], ["Ga", 0.6667, 0.1667, 0.4409], ["Ga", 0.8333, 0.5, 0.4409], ["Ga", 0.0, 0.8333, 0.4409], ["Ga", 1.0, 0.3333, 0.4409], ["N", 0.0, 0.5, 0.427], ["N", 0.1667, 0.8333, 0.427], ["N", 0.0, 0.0, 0.427], ["N", 0.1667, 0.3333, 0.427], ["N", 0.3333, 0.6667, 0.427], ["N", 0.3333, 0.1667, 0.427], ["N", 0.5, 0.5, 0.427], ["N", 0.6667, 0.8333, 0.427], ["N", 0.5, 0.0, 0.427], ["N", 0.6667, 0.3333, 0.427], ["N", 0.8333, 0.6667, 0.427], ["N", 0.8333, 0.1667, 0.427], ["Ga", 0.0, 0.5, 0.3844], ["Ga", 0.1667, 0.8333, 0.3844], ["Ga", 0.0, 0.0, 0.3844], ["Ga", 0.1667, 0.3333, 0.3844], ["Ga", 0.3333, 0.6667, 0.3844], ["Ga", 0.3333, 0.1667, 0.3844], ["Ga", 0.5, 0.5, 0.3844], ["Ga", 0.6667, 0.8333, 0.3844], ["Ga", 0.5, 0.0, 0.3844], ["Ga", 0.6667, 0.3333, 0.3844], ["Ga", 0.8333, 0.6667, 0.3844], ["Ga", 0.8333, 0.1667, 0.3844], ["N", 0.1667, 0.6667, 0.3705], ["N", 0.3333, 1.0, 0.3705], ["N", 0.1667, 0.1667, 0.3705], ["N", 0.3333, 0.5, 0.3705], ["N", 0.5, 0.8333, 0.3705], ["N", 0.5, 0.3333, 0.3705], ["N", 0.6667, 0.6667, 0.3705], ["N", 0.8333, 1.0, 0.3705], ["N", 0.6667, 0.1667, 0.3705], ["N", 0.8333, 0.5, 0.3705], ["N", 0.0, 0.8333, 0.3705], ["N", 1.0, 0.3333, 0.3705], ["H", 0.3333, 1.0, 0.3483], ["H", 0.1667, 0.1667, 0.3483], ["H", 0.3333, 0.5, 0.3483], ["H", 0.5, 0.8333, 0.3483], ["H", 0.6667, 0.6667, 0.3483], ["H", 0.6667, 0.1667, 0.3483], ["H", 0.8333, 0.5, 0.3483], ["H", 0.0, 0.8333, 0.3483], ["H", 1.0, 0.3333, 0.3483], ["Ga", 0.0032, 0.5006, 0.9984], ["Ga", 0.1722, 0.834, 0.9989], ["Ga", 0.0009, 0.9993, 0.0022], ["Ga", 0.1698, 0.3367, 0.0018], ["Ga", 0.3367, 0.6654, 0.9986], ["Ga", 0.3308, 0.1672, 0.0037], ["Ga", 0.5047, 0.4993, 0.0018], ["Ga", 0.6718, 0.8407, 0.0001], ["Ga", 0.4986, 0.0047, 0.9993], ["Ga", 0.6622, 0.3294, 0.9984], ["Ga", 0.8295, 0.6651, 0.999], ["Ga", 0.8368, 0.1695, 0.9964], ["N", 0.1703, 0.6659, 0.0134], ["N", 0.3325, 0.0005, 0.0148], ["N", 0.1661, 0.1685, 0.0158], ["N", 0.338, 0.5022, 0.0143], ["N", 0.5007, 0.8374, 0.0125], ["N", 0.5019, 0.3308, 0.0151], ["N", 0.6699, 0.6728, 0.0146], ["N", 0.8363, 0.0061, 0.014], ["N", 0.6697, 0.1682, 0.0122], ["N", 0.8313, 0.4963, 0.012], ["N", 0.001, 0.8297, 0.013], ["N", 1.0, 0.3337, 0.0132], ["Ga", 0.1673, 0.6664, 0.0558], ["Ga", 0.333, 0.9991, 0.0568], ["Ga", 0.1664, 0.1672, 0.0575], ["Ga", 0.334, 0.5009, 0.0566], ["Ga", 0.4997, 0.8337, 0.0557], ["Ga", 0.5011, 0.3333, 0.0571], ["Ga", 0.6679, 0.6683, 0.0566], ["Ga", 0.8334, 0.0015, 0.0563], ["Ga", 0.6676, 0.1671, 0.0555], ["Ga", 0.833, 0.4992, 0.0555], ["Ga", 0.0002, 0.8321, 0.056], ["Ga", 0.999, 0.333, 0.0558], ["N", 0.0, 0.5, 0.0704], ["N", 0.1667, 0.8333, 0.0704], ["N", 0.0, 0.0, 0.0704], ["N", 0.1667, 0.3333, 0.0704], ["N", 0.3333, 0.6667, 0.0704], ["N", 0.3333, 0.1667, 0.0704], ["N", 0.5, 0.5, 0.0704], ["N", 0.6667, 0.8333, 0.0704], ["N", 0.5, 0.0, 0.0704], ["N", 0.6667, 0.3333, 0.0704], ["N", 0.8333, 0.6667, 0.0704], ["N", 0.8333, 0.1667, 0.0704], ["Ga", 0.0, 0.5, 0.113], ["Ga", 0.1667, 0.8333, 0.113], ["Ga", 0.0, 0.0, 0.113], ["Ga", 0.1667, 0.3333, 0.113], ["Ga", 0.3333, 0.6667, 0.113], ["Ga", 0.3333, 0.1667, 0.113], ["Ga", 0.5, 0.5, 0.113], ["Ga", 0.6667, 0.8333, 0.113], ["Ga", 0.5, 0.0, 0.113], ["Ga", 0.6667, 0.3333, 0.113], ["Ga", 0.8333, 0.6667, 0.113], ["Ga", 0.8333, 0.1667, 0.113], ["N", 0.1667, 0.6667, 0.1269], ["N", 0.3333, 1.0, 0.1269], ["N", 0.1667, 0.1667, 0.1269], ["N", 0.3333, 0.5, 0.1269], ["N", 0.5, 0.8333, 0.1269], ["N", 0.5, 0.3333, 0.1269], ["N", 0.6667, 0.6667, 0.1269], ["N", 0.8333, 1.0, 0.1269], ["N", 0.6667, 0.1667, 0.1269], ["N", 0.8333, 0.5, 0.1269], ["N", 0.0, 0.8333, 0.1269], ["N", 1.0, 0.3333, 0.1269], ["Ga", 0.1667, 0.6667, 0.1695], ["Ga", 0.3333, 1.0, 0.1695], ["Ga", 0.1667, 0.1667, 0.1695], ["Ga", 0.3333, 0.5, 0.1695], ["Ga", 0.5, 0.8333, 0.1695], ["Ga", 0.5, 0.3333, 0.1695], ["Ga", 0.6667, 0.6667, 0.1695], ["Ga", 0.8333, 1.0, 0.1695], ["Ga", 0.6667, 0.1667, 0.1695], ["Ga", 0.8333, 0.5, 0.1695], ["Ga", 0.0, 0.8333, 0.1695], ["Ga", 1.0, 0.3333, 0.1695], ["N", 0.0, 0.5, 0.1834], ["N", 0.1667, 0.8333, 0.1834], ["N", 0.0, 0.0, 0.1834], ["N", 0.1667, 0.3333, 0.1834], ["N", 0.3333, 0.6667, 0.1834], ["N", 0.3333, 0.1667, 0.1834], ["N", 0.5, 0.5, 0.1834], ["N", 0.6667, 0.8333, 0.1834], ["N", 0.5, 0.0, 0.1834], ["N", 0.6667, 0.3333, 0.1834], ["N", 0.8333, 0.6667, 0.1834], ["N", 0.8333, 0.1667, 0.1834], ["Ga", 0.0, 0.5, 0.226], ["Ga", 0.1667, 0.8333, 0.226], ["Ga", 0.0, 0.0, 0.226], ["Ga", 0.1667, 0.3333, 0.226], ["Ga", 0.3333, 0.6667, 0.226], ["Ga", 0.3333, 0.1667, 0.226], ["Ga", 0.5, 0.5, 0.226], ["Ga", 0.6667, 0.8333, 0.226], ["Ga", 0.5, 0.0, 0.226], ["Ga", 0.6667, 0.3333, 0.226], ["Ga", 0.8333, 0.6667, 0.226], ["Ga", 0.8333, 0.1667, 0.226], ["N", 0.1667, 0.6667, 0.2399], ["N", 0.3333, 1.0, 0.2399], ["N", 0.1667, 0.1667, 0.2399], ["N", 0.3333, 0.5, 0.2399], ["N", 0.5, 0.8333, 0.2399], ["N", 0.5, 0.3333, 0.2399], ["N", 0.6667, 0.6667, 0.2399], ["N", 0.8333, 1.0, 0.2399], ["N", 0.6667, 0.1667, 0.2399], ["N", 0.8333, 0.5, 0.2399], ["N", 0.0, 0.8333, 0.2399], ["N", 1.0, 0.3333, 0.2399], ["H", 0.3333, 1.0, 0.2621], ["H", 0.1667, 0.1667, 0.2621], ["H", 0.3333, 0.5, 0.2621], ["H", 0.5, 0.8333, 0.2621], ["H", 0.6667, 0.6667, 0.2621], ["H", 0.6667, 0.1667, 0.2621], ["H", 0.8333, 0.5, 0.2621], ["H", 0.0, 0.8333, 0.2621], ["H", 1.0, 0.3333, 0.2621], ["O", 0.2042, 0.4754, 0.7965], ["Dy", 0.0111, 0.8831, 0.6843], ["Dy", 0.2559, 0.5006, 0.7466], ["Dy", 0.2749, 0.6514, 0.8665], ["Dy", 0.6896, 0.5988, 0.6716], ["O", 0.5604, 0.0254, 0.6488], ["O", 0.539, 0.9906, 0.901], ["O", 0.7656, 0.833, 0.8975], ["Dy", 0.4772, 0.0955, 0.8696], ["O", 0.7892, 0.4551, 0.8214], ["O", 0.1864, 0.3696, 0.6512], ["Dy", 0.7764, 0.8623, 0.7436], ["O", 0.2882, 0.0696, 0.846], ["O", 0.5904, 0.5179, 0.9119], ["Dy", 0.1164, 0.1391, 0.7459], ["Al", 0.1688, 0.1748, 0.9492], ["Dy", 0.6541, 0.5659, 0.8167], ["O", 0.3943, 0.9097, 0.7229], ["O", 0.7156, 0.99, 0.829], ["Dy", 0.8638, 0.0105, 0.9312], ["O", 0.3243, 0.95, 0.7909], ["O", 0.6912, 0.8599, 0.96], ["O", 0.0216, 0.5059, 0.9584], ["O", 0.6971, 0.2797, 0.8708], ["O", 0.0895, 0.6334, 0.8439], ["Dy", 0.3525, 0.5645, 0.6762], ["O", 0.1478, 0.5207, 0.6978], ["O", 0.3592, 0.6589, 0.9578], ["O", 0.5661, 0.8497, 0.7662], ["O", 0.8476, 0.6068, 0.7474], ["O", 0.1924, 0.8267, 0.9593], ["Dy", 0.0219, 0.512, 0.7996], ["O", 0.8482, 0.307, 0.7067], ["Dy", 0.8163, 0.1856, 0.7469], ["O", 0.0163, 0.827, 0.8975], ["O", 0.7938, 0.7874, 0.6994], ["O", 0.5155, 0.1613, 0.6961], ["O", 0.1835, 0.6687, 0.908], ["Dy", 0.5584, 0.6692, 0.9372], ["O", 0.9765, 0.8922, 0.846], ["Dy", 0.0112, 0.688, 0.9337], ["O", 0.909, 0.3102, 0.8364], ["Dy", 0.3733, 0.9626, 0.6708], ["Al", 0.9472, 0.2371, 0.8684], ["Al", 0.4591, 0.0909, 0.7306], ["O", 0.0837, 0.7415, 0.7056], ["O", 0.5909, 0.1642, 0.7563], ["O", 0.1008, 0.16, 0.9143], ["O", 0.0536, 0.3107, 0.7407], ["Dy", 0.1383, 0.0542, 0.8791], ["O", 0.6779, 0.9679, 0.7165], ["O", 0.8195, 0.6419, 0.9589], ["Dy", 0.6291, 0.8877, 0.872], ["Dy", 0.3729, 0.8371, 0.9317], ["O", 0.315, 0.7101, 0.6507], ["O", 0.394, 0.8664, 0.8459], ["O", 0.8185, 0.1042, 0.891], ["Dy", 0.0431, 0.2867, 0.6875], ["O", 0.3364, 0.1326, 0.652], ["O", 0.4538, 0.701, 0.899], ["O", 0.9815, 0.3721, 0.8949], ["O", 0.2621, 0.4511, 0.8685], ["Dy", 0.4023, 0.1928, 0.8006], ["Dy", 0.0917, 0.6395, 0.6644], ["Al", 0.4462, 0.1575, 0.9437], ["Dy", 0.8833, 0.5068, 0.8689], ["O", 0.1812, 0.3315, 0.9616], ["O", 0.6512, 0.3813, 0.6482], ["O", 0.8521, 0.1628, 0.6524], ["O", 0.3763, 0.1241, 0.9083], ["O", 0.5426, 0.4996, 0.9638], ["O", 0.1674, 0.8568, 0.6498], ["Dy", 0.4866, 0.5176, 0.8732], ["Dy", 0.9827, 0.5211, 0.7273], ["O", 0.9406, 0.4393, 0.6481], ["O", 0.7661, 0.6168, 0.8611], ["O", 0.1924, 0.174, 0.7931], ["O", 0.8647, 0.3847, 0.766], ["O", 0.8185, 0.4828, 0.916], ["Dy", 0.7687, 0.9551, 0.6734], ["Dy", 0.1757, 0.854, 0.8282], ["O", 0.4429, 0.3744, 0.8354], ["O", 0.0111, 0.8941, 0.7501], ["O", 0.572, 0.1532, 0.8207], ["O", 0.5641, 0.6856, 0.8427], ["Al", 0.9168, 0.7413, 0.7721], ["O", 0.0441, 0.1675, 0.8508], ["Dy", 0.5217, 0.942, 0.804], ["O", 0.0448, 0.7339, 0.7919], ["Al", 0.5082, 0.8436, 0.7306], ["O", 0.9791, 0.0656, 0.7058], ["O", 0.6284, 0.7673, 0.6503], ["O", 0.4725, 0.4782, 0.6531], ["Al", 0.6808, 0.4868, 0.9397], ["O", 0.6098, 0.4471, 0.7068], ["Dy", 0.193, 0.8466, 0.7505], ["Dy", 0.6681, 0.3996, 0.7488], ["O", 0.2752, 0.3523, 0.7096], ["O", 0.4781, 0.0291, 0.9597], ["O", 0.9568, 0.9738, 0.6494], ["Dy", 0.904, 0.9995, 0.8145], ["O", 0.7911, 0.7667, 0.7897], ["O", 0.3183, 0.1741, 0.9629], ["O", 0.8919, 0.6797, 0.6513], ["O", 0.5396, 0.4058, 0.7812], ["Al", 0.8664, 0.783, 0.8756], ["Dy", 0.1458, 0.4636, 0.9299], ["Dy", 0.2264, 0.339, 0.8257], ["O", 0.8369, 0.1725, 0.9555], ["Al", 0.7358, 0.2825, 0.8322], ["O", 0.4371, 0.6717, 0.7185], ["Dy", 0.719, 0.252, 0.6682], ["Dy", 0.7675, 0.2534, 0.9183], ["O", 0.6222, 0.3068, 0.9537], ["Dy", 0.4156, 0.2973, 0.6847], ["O", 0.8931, 0.0556, 0.7687], ["O", 0.3012, 0.091, 0.7366], ["O", 0.1554, 0.6252, 0.7565], ["O", 0.0217, 0.0228, 0.9628]]}, "definitions": "The barrier for holes is the channel's valence edge less the insulator's, and that for electrons is the insulator's conduction edge less the channel's. By our own rule, the glass's valence edge passes over one filled level for every 20 anions, which in oxides usually puts it 0.2 to 0.7 eV under the highest, and with nitrogen can put it further. Its conduction edge passes over up to as many empty levels that are spread over fewer than ten atoms.", "run_times": ["r²SCAN and HSE06 on the channel's crystal in our DFT code (4 atoms): 11 s on 16 vCPUs (Intel Xeon).", "melt, quench and vibrations of the glass with PET-MAD, 6 runs (100 atoms): 2,158 to 2,478 s each on 4 vCPUs (AMD EPYC).", "r²SCAN relaxation of the glass in our DFT code, 6 runs (100 atoms): 211 to 619 s each on 16 vCPUs (AMD EPYC).", "levels of the glass in our DFT code, once with HSE06 and twice with dielectric-dependent PBE0, 6 runs (100 atoms): 226 to 355 s each on 16 vCPUs (AMD EPYC, Intel Xeon).", "melt and quench of the insulator on the channel with PET-MAD, 10 runs (287 atoms): 733 to 1,609 s each on 16 vCPUs (AMD EPYC, Intel Xeon).", "r²SCAN relaxation of the stack in our DFT code, 10 runs (377 atoms): 298 to 731 s each on 16 vCPUs (AMD EPYC, Intel Xeon)."]}